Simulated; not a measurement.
{"series": "Core levels after a step on α-cristobalite SiO₂(101) with 4.9 single silanols per nm²: first ZrL₄ binds at O–H and loses L as HL; and in this step NH₃ replaces the grafted group's L with NH₂, releasing HL", "what_changes": "the ligand L", "about": "These values are gathered from the members' own records, and the series may have further members that aren't given here. A pair of members is compared in the methods that have both. The methods disagree on it if two put it in opposite orders, each by more than any stated margin, and it's otherwise too close to tell if one is within that margin. Signs are counted likewise. A percentage is null where the mean size is within the margin. Agreement between methods doesn't show that they're right.", "quantities": [{"quantity": "Zr 3d5/2 binding energy from the clean face's vacuum level, in eV", "methods_and_checks": ["Plane-wave PAW DFT in VASP 6.6.1, as the difference of total energies with and without a core hole, corrected on a surface for the hole's periodic images. Each functional takes the same structure, which r²SCAN+rVV10 in our DFT code relaxed, mostly from a learned potential's proposal. Each element's binding energies are tied to one measured line, so the functionals' agreement on their size shows little, and it's their changes between members that test them. The runs have a frozen core, and on our test molecules r²SCAN's 2p shifts of Al, Si, P and S were on average 6 to 7% larger than all-electron PySCF's, by up to 0.6 eV, and some metals' were off by as large a share or more. A small shift whose initial- and final-state parts nearly cancel can be off by a larger one. A member with unlike atoms of an element gives the sort that its note names. Unless the quantity names an element, that atom can be of another element from one member to the next, as the one that binds comes first. Outside metals each face has its own zero, its vacuum level, so a change of binding energy between faces includes that of their potentials, and spectra wouldn't show it as it stands. Members can differ in their site and coverage, and their own records have the known errors."], "members": [{"member": "Cl", "note": "3d5/2 of Zr in Cl2H2NZr, bonded to N and 2 Cl, and to 2 O of the surface; its sort is unchecked against measurements", "r²SCAN": 188.2, "HSE06": 188.22, "PBEsol": 187.81}, {"member": "NEtMe", "note": "3d5/2 of Zr in C6H18N3Zr, bonded to 3 N, and to 2 O of the surface; its sort is unchecked against measurements", "r²SCAN": 186.2, "HSE06": 186.2, "PBEsol": 185.89}, {"member": "NMe₂", "note": "3d5/2 of Zr in C4H14N3Zr, bonded to 3 N, and to 2 O of the surface; its own record has a doubt; its sort is unchecked against measurements", "r²SCAN": 186.24, "HSE06": 186.24, "PBEsol": 185.93}], "agreement": {"margin": 0.1, "all methods": {"on_each_member's_sign": {"agree": 3, "disagree": 0}, "on_each_pair's_order": {"agree": 2, "disagree": 0, "too_close_to_tell": 1}}, "HSE06 against r²SCAN": {"on_each_member's_sign": {"agree": 3, "disagree": 0}, "on_each_pair's_order": {"agree": 2, "disagree": 0, "too_close_to_tell": 1}, "mean_difference": 0.00667, "mean_absolute_difference_as_percent_of_the_mean_size": 0.0, "mean_absolute_difference_in_changes_between_members_as_percent_of_their_mean_size": 1.0}, "PBEsol against r²SCAN": {"on_each_member's_sign": {"agree": 3, "disagree": 0}, "on_each_pair's_order": {"agree": 2, "disagree": 0, "too_close_to_tell": 1}, "mean_difference": -0.337, "mean_absolute_difference_as_percent_of_the_mean_size": 0.2, "mean_absolute_difference_in_changes_between_members_as_percent_of_their_mean_size": 4.0}}}, {"quantity": "N 1s binding energy from the clean face's vacuum level, in eV", "methods_and_checks": ["Plane-wave PAW DFT in VASP 6.6.1, as the difference of total energies with and without a core hole, corrected on a surface for the hole's periodic images. Each functional takes the same structure, which r²SCAN+rVV10 in our DFT code relaxed, mostly from a learned potential's proposal. Each element's binding energies are tied to one measured line, so the functionals' agreement on their size shows little, and it's their changes between members that test them. The runs have a frozen core, and on our test molecules r²SCAN's 2p shifts of Al, Si, P and S were on average 6 to 7% larger than all-electron PySCF's, by up to 0.6 eV, and some metals' were off by as large a share or more. A small shift whose initial- and final-state parts nearly cancel can be off by a larger one. A member with unlike atoms of an element gives the sort that its note names. Unless the quantity names an element, that atom can be of another element from one member to the next, as the one that binds comes first. Outside metals each face has its own zero, its vacuum level, so a change of binding energy between faces includes that of their potentials, and spectra wouldn't show it as it stands. Members can differ in their site and coverage, and their own records have the known errors."], "members": [{"member": "Cl", "note": "1s of N in Cl2H2NZr, bonded to 2 H and Zr; its sort is unchecked against measurements", "r²SCAN": 403.85, "HSE06": 403.88, "PBEsol": 403.89}, {"member": "NEtMe", "note": "1s of N in C6H18N3Zr, bonded to 2 H and Zr; its sort is unchecked against measurements", "r²SCAN": 403.34, "HSE06": 403.36, "PBEsol": 403.38}, {"member": "NMe₂", "note": "1s of N in C4H14N3Zr, bonded to 2 H and Zr; its own record has a doubt; its sort is unchecked against measurements", "r²SCAN": 403.32, "HSE06": 403.36, "PBEsol": 403.36}], "agreement": {"margin": 0.1, "all methods": {"on_each_member's_sign": {"agree": 3, "disagree": 0}, "on_each_pair's_order": {"agree": 2, "disagree": 0, "too_close_to_tell": 1}}, "HSE06 against r²SCAN": {"on_each_member's_sign": {"agree": 3, "disagree": 0}, "on_each_pair's_order": {"agree": 2, "disagree": 0, "too_close_to_tell": 1}, "mean_difference": 0.03, "mean_absolute_difference_as_percent_of_the_mean_size": 0.0, "mean_absolute_difference_in_changes_between_members_as_percent_of_their_mean_size": 3.8}, "PBEsol against r²SCAN": {"on_each_member's_sign": {"agree": 3, "disagree": 0}, "on_each_pair's_order": {"agree": 2, "disagree": 0, "too_close_to_tell": 1}, "mean_difference": 0.04, "mean_absolute_difference_as_percent_of_the_mean_size": 0.0, "mean_absolute_difference_in_changes_between_members_as_percent_of_their_mean_size": 0.0}}}, {"quantity": "shift from the substrate's own line, of a surface atom that the species has changed, in eV", "methods_and_checks": ["Plane-wave PAW DFT in VASP 6.6.1, as the difference of total energies with and without a core hole, corrected on a surface for the hole's periodic images. Each functional takes the same structure, which r²SCAN+rVV10 in our DFT code relaxed, mostly from a learned potential's proposal. Each element's binding energies are tied to one measured line, so the functionals' agreement on their size shows little, and it's their changes between members that test them. The runs have a frozen core, and on our test molecules r²SCAN's 2p shifts of Al, Si, P and S were on average 6 to 7% larger than all-electron PySCF's, by up to 0.6 eV, and some metals' were off by as large a share or more. A small shift whose initial- and final-state parts nearly cancel can be off by a larger one. A member with unlike atoms of an element gives the sort that its note names. Unless the quantity names an element, that atom can be of another element from one member to the next, as the one that binds comes first. Outside metals each face has its own zero, its vacuum level, so a change of binding energy between faces includes that of their potentials, and spectra wouldn't show it as it stands. Members can differ in their site and coverage, and their own records have the known errors."], "members": [{"member": "Cl", "note": "1s of surface O bonded to Si, and to Zr of the species; its sort is unchecked against measurements", "r²SCAN": -0.86, "HSE06": -0.85, "PBEsol": -0.8}, {"member": "NEtMe", "note": "1s of surface O bonded to Si, and to Zr of the species; its sort is unchecked against measurements", "r²SCAN": -1.74, "HSE06": -1.73, "PBEsol": -1.67}, {"member": "NMe₂", "note": "1s of surface O bonded to Si, and to Zr of the species; its own record has a doubt; its sort is unchecked against measurements", "r²SCAN": -1.69, "HSE06": -1.68, "PBEsol": -1.63}], "agreement": {"margin": 0.1, "all methods": {"on_each_member's_sign": {"agree": 3, "disagree": 0}, "on_each_pair's_order": {"agree": 2, "disagree": 0, "too_close_to_tell": 1}}, "HSE06 against r²SCAN": {"on_each_member's_sign": {"agree": 3, "disagree": 0}, "on_each_pair's_order": {"agree": 2, "disagree": 0, "too_close_to_tell": 1}, "mean_difference": 0.01, "mean_absolute_difference_as_percent_of_the_mean_size": 0.7, "mean_absolute_difference_in_changes_between_members_as_percent_of_their_mean_size": 0.0}, "PBEsol against r²SCAN": {"on_each_member's_sign": {"agree": 3, "disagree": 0}, "on_each_pair's_order": {"agree": 2, "disagree": 0, "too_close_to_tell": 1}, "mean_difference": 0.0633, "mean_absolute_difference_as_percent_of_the_mean_size": 4.4, "mean_absolute_difference_in_changes_between_members_as_percent_of_their_mean_size": 1.1}}}, {"quantity": "C 1s binding energy from the clean face's vacuum level, in eV", "methods_and_checks": ["Plane-wave PAW DFT in VASP 6.6.1, as the difference of total energies with and without a core hole, corrected on a surface for the hole's periodic images. Each functional takes the same structure, which r²SCAN+rVV10 in our DFT code relaxed, mostly from a learned potential's proposal. Each element's binding energies are tied to one measured line, so the functionals' agreement on their size shows little, and it's their changes between members that test them. The runs have a frozen core, and on our test molecules r²SCAN's 2p shifts of Al, Si, P and S were on average 6 to 7% larger than all-electron PySCF's, by up to 0.6 eV, and some metals' were off by as large a share or more. A small shift whose initial- and final-state parts nearly cancel can be off by a larger one. A member with unlike atoms of an element gives the sort that its note names. Unless the quantity names an element, that atom can be of another element from one member to the next, as the one that binds comes first. Outside metals each face has its own zero, its vacuum level, so a change of binding energy between faces includes that of their potentials, and spectra wouldn't show it as it stands. Members can differ in their site and coverage, and their own records have the known errors."], "members": [{"member": "NEtMe", "note": "1s of C in C6H18N3Zr, bonded to 2 H, N and C; its sort is unchecked against measurements", "r²SCAN": 290.69, "HSE06": 290.73, "PBEsol": 290.7}, {"member": "NMe₂", "note": "1s of C in C4H14N3Zr, bonded to 3 H and N; its own record has a doubt; its sort is unchecked against measurements", "r²SCAN": 290.77, "HSE06": 290.79, "PBEsol": 290.74}], "agreement": {"margin": 0.1, "all methods": {"on_each_member's_sign": {"agree": 2, "disagree": 0}, "on_each_pair's_order": {"agree": 0, "disagree": 0, "too_close_to_tell": 1}}, "HSE06 against r²SCAN": {"on_each_member's_sign": {"agree": 2, "disagree": 0}, "on_each_pair's_order": {"agree": 0, "disagree": 0, "too_close_to_tell": 1}, "mean_difference": 0.03, "mean_absolute_difference_as_percent_of_the_mean_size": 0.0, "mean_absolute_difference_in_changes_between_members_as_percent_of_their_mean_size": null}, "PBEsol against r²SCAN": {"on_each_member's_sign": {"agree": 2, "disagree": 0}, "on_each_pair's_order": {"agree": 0, "disagree": 0, "too_close_to_tell": 1}, "mean_difference": -0.01, "mean_absolute_difference_as_percent_of_the_mean_size": 0.0, "mean_absolute_difference_in_changes_between_members_as_percent_of_their_mean_size": null}}}]}